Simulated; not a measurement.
{"formula": "Rb2TlTiCl6", "space_group": "Pmmn", "property": "magnetic ground state among collinear orders", "method": {"name": "r²SCAN+U+rVV10 (U = 1.4 eV on Ti)", "program": "dft", "known_error": "On oxides and halides with a U in our tests, it told rightly whether a magnet has a net moment or is an antiferromagnet in 158 of 184, missed measured ordered moments by 0.3 μB on average, and gave an order to 10 of 11 that really have none. Its competing phases and elements may have used any of our builds. Put on one zero, their energies agreed within 0.13 meV per atom in nine of ten, but about one magnetic run in fifty ended in another state."}, "notes": ["The moments are spins alone, and a site's is that within a sphere whose radius is about 0.4 of its atom's shortest bond.", "The values with spin–orbit coupling rest on a further run, with no atom moved and the spins started along c. All the others leave it out.", "In our tests on five chlorides and bromides, the gap in r²SCAN with a U was up to 1.5 eV too narrow.", "A U can give moments to a compound with one d electron that really has none, as it does the metal SrVO₃, and VO₂, whose ions really pair."], "caution": "Some of these results are doubtful; see the notes after them.", "structure": {"origin_choice": 2, "cell": {"a": 7.105, "b": 10.706, "c": 8.396}, "sites": [["Rb", "4e", 0.25, 0.0292, 0.1885], ["Tl", "2a", 0.25, 0.25, 0.694], ["Ti", "2b", 0.25, 0.75, 0.8001], ["Cl", "4e", 0.25, 0.5212, 0.8017], ["Cl", "4f", 0.5059, 0.25, 0.399], ["Cl", "4f", 0.5152, 0.25, 0.9871]], "relaxed_in": "r²SCAN+U+rVV10 (U = 1.4 eV on Ti)", "starting_structure": "a calculated one from the Alexandria database"}, "values": {"magnetic_order": "ferromagnetic", "kind_of_order_is_decided_in_this_method": false, "net_moment_μB_per_formula_unit": 1.0, "magnetisation_T": 0.036, "site_moments_μB": {"Ti": 0.83}, "with_spin_orbit": {"sizes_of_spin_moments_μB": {"Ti": 0.83}, "net_spin_moment_μB_per_formula_unit": 1.0}, "without_it_on_the_same_k_points": {"sizes_of_spin_moments_μB": {"Ti": 0.83}, "net_spin_moment_μB_per_formula_unit": 1.0}, "list_of_orders": [{"order": "spins opposed in none of the Ti–Ti pairs at 7.11 Å, half at 7.25 Å and half at 8.17 Å", "energy_meV_per_magnetic_atom": -0.1}, {"order": "spins opposed in none of the Ti–Ti pairs at 7.11 Å, all at 7.25 Å and none at 8.17 Å", "energy_meV_per_magnetic_atom": -0.1}, {"order": "spins opposed in all of the Ti–Ti pairs at 7.11 Å, half at 7.25 Å and half at 8.17 Å", "energy_meV_per_magnetic_atom": -0.1}, {"order": "spins opposed in none of the Ti–Ti pairs at 7.11 Å, none at 7.25 Å and all at 8.17 Å", "energy_meV_per_magnetic_atom": -0.1}, {"order": "parallel spins", "energy_meV_per_magnetic_atom": 0}]}, "ground_state": {"method": "r²SCAN+U+rVV10", "program": "dft", "energy_above_hull_meV_per_atom": 37}, "notes_on_the_results": {"notes": ["By their coarse meshes of k-points, the list's energies can be several meV off.", "The magnetic order is undecided, since the lowest states are too close to rank with confidence. One of them has opposed spins and no net moment, and the values are for another. The spins lie 7.1 Å or more apart and hardly couple, so they would be paramagnetic at all but the lowest temperatures.", "This is the lowest state found from seven collinear starts. The list's distances and energies, per Ti, are from rougher runs with fewer k-points, on the structure relaxed from parallel spins. The differences below zero are too small for those runs to tell, and the lowest had no final run. The gap depends on the order: in r²SCAN+U+rVV10 and on the same k-points, another state, with opposed spins and no net moment, has a gap that is 0.10 eV wider. The list leaves out further states, from 0.0 up.", "The electrons with a U may settle in several states, and this is the lowest that a search found in this cell."]}}